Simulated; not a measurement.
{"formula": "NaSb3O4Cl2", "space_group": "Amm2", "property": "spin–orbit splittings at the band edges", "method": {"name": "r²SCAN with spin–orbit coupling", "program": "dft", "known_error": "In our tests on 11 semiconductors with no atom heavier than tellurium, r²SCAN's split-off energies were typically 5% under the measured ones (in Carrier and Wei, arXiv:cond-mat/0403409), while its gaps are usually too narrow, and its spin splittings have had only one test against measurement (Sakano et al., arXiv:1205.3005)."}, "notes": ["The bands, and so the gap, were made self-consistent with spin–orbit coupling, with no atom moved.", "Coordinates of k are in the reciprocal axes of the conventional cell.", "The remaining notes are on the crystal's structure and ground state.", "The gap in r²SCAN is typically 20 to 30% too narrow, by our tests."], "structure": {"cell": {"a": 5.329, "b": 5.339, "c": 11.973}, "sites": [["Na", "2a", 0, 0, 0], ["Sb", "2a", 0, 0, 0.2918], ["Sb", "2b", 0.5, 0, 0.4696], ["Sb", "2b", 0.5, 0, 0.7907], ["O", "8f", 0.2591, 0.2399, 0.3761], ["Cl", "2a", 0, 0, 0.6265], ["Cl", "2b", 0.5, 0, 0.1161]], "relaxed_in": "r²SCAN", "starting_structure": "a calculated one, made by putting other elements into a structure from the Materials Project or the Crystallography Open Database and relaxing it with the learned potential PET-OMat"}, "values": {"r²SCAN_gap_without_the_coupling_eV": 2.28, "r²SCAN_gap_with_the_coupling_eV": 2.22, "valence_top_at": "near k = (0.5, 0.58, 0)", "conduction_bottom_at": "near k = (0.03, 0, 1)", "valence_spin_splitting_meV": 3, "conduction_spin_splitting_meV": 47, "conduction_spin_splitting_coefficient_α_eV_Å": 0.64}, "ground_state": {"method": "r²SCAN", "program": "dft", "energy_above_hull_meV_per_atom": 28, "magnetic_order": "none"}, "notes_on_the_results": {"notes": ["Without the coupling, neither edge is a threefold level that lies clear of the other bands, so no split-off energy is given.", "Spins at the valence edge: the band's two branches lie 2.9 meV apart. The edge is a valley away from the k-points at which time reversal makes them meet, so it has no linear coefficient.", "Spins at the conduction edge: the band's two branches lie 47 meV apart. The edge lies 0.037 Å⁻¹ from the zone-boundary point k = (0, 0, 1), where time reversal makes them meet, and 13 meV lower than the band there. Near that point they part by 2αk, with a linear coefficient α of 0.64 eV Å along [1 0 0], 0.51 along [0 1 0], and next to nothing at right angles to both. The spins circle round the point at right angles to k, in Rashba's pattern. Their component along any one axis makes up at most 62% of their squared length, with each direction of k weighted by its splitting squared. Rashba's pattern makes up 99% of the spins' squared length, with the same weights."]}, "run_times": {"this_property": ["r²SCAN+SOC single point with band energies (10 atoms, 75 k-points, with a search for the band edges over many further k-points): 36 s on 16 vCPUs (Intel Xeon)."]}}